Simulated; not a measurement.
{"formula": "BaZr2O5", "space_group": "C2/m", "property": "Seebeck coefficient against doping and temperature", "of": {"carriers": "electrons"}, "method": {"name": "Boltzmann equation at a constant relaxation time, on HSE06's bands with spin–orbit coupling, as our own script fitted them to its levels and r²SCAN's", "program": "The DFT code and BoltzTraP2 26.3.1", "known_error": "In our only tests with gaps over 1 eV in r²SCAN, on three oxides and TiCoSb, whose gaps reach 2.2 eV, it fell short of all 14 measured coefficients, typically by a third. Our checks add no k-points between the lines that a note describes, so a value can occasionally be off by several times what they show, above all where many bands cross near an edge, as in a supercell."}, "notes": ["Each mass is that of one parabolic band with as many electrons and the same conductivity or Seebeck coefficient.", "While one sign of carrier conducts, the coefficient depends on how the relaxation time changes with energy, and not on its length. The second set of values has scattering in proportion to the density of states, which in doped crystals missed measurements by more, nearly always falling short, and sometimes had the wrong sign.", "The highest power factor is sought among the dopings of 10¹⁷ to 10²¹ per cm³ that give the coefficient the carriers' own sign, and leave the Fermi level within 0.5 eV of the gap.", "Doping only moves the Fermi level in the static crystal's bands, which is crude at 10²¹ per cm³. Phonon drag and polarons are left out, and whether the crystal can be so doped or so heated isn't calculated.", "The remaining notes are on the crystal's structure and ground state.", "The gap in r²SCAN is typically 20 to 30% too narrow, by our tests."], "caution": "Some of these results are doubtful; see the notes after them.", "values": {"net_doping_per_cm3": [1e+18, 1e+19, 1e+20, 1e+21], "seebeck_coefficient_microvolt_per_K": {"300 K": [-516, -320, -141, -27], "600 K": [-604, -407, -215, -61], "900 K": [-653, -455, -260, -92]}, "seebeck_coefficient_with_scattering_by_density_of_states_microvolt_per_K": {"300 K": [-465, -269, -94, -46], "600 K": [-553, -356, -168, -57], "900 K": [-610, -413, -222, -74]}, "seebeck_coefficient_by_axis_microvolt_per_K": {"best conducting": {"300 K": [-525, -329, -153, -40], "600 K": [-626, -428, -237, -72], "900 K": [-675, -477, -282, -98]}, "second": {"300 K": [-508, -311, -129, 28], "600 K": [-577, -379, -184, -25], "900 K": [-620, -421, -225, -87]}, "third": {"300 K": [-506, -309, -123, 53], "600 K": [-566, -367, -168, 35], "900 K": [-596, -397, -197, 2]}}, "conductivity_over_relaxation_time_1e18_per_ohm_m_s": {"300 K": [0.024, 0.24, 2.3, 14], "600 K": [0.021, 0.21, 2.0, 14], "900 K": [0.018, 0.18, 1.8, 14]}, "conductivity_over_relaxation_time_by_axis_1e18_per_ohm_m_s": {"best conducting": {"300 K": [0.038, 0.38, 3.8, 36], "600 K": [0.037, 0.37, 3.7, 35], "900 K": [0.036, 0.36, 3.6, 34]}, "second": {"300 K": [0.022, 0.22, 2.0, 5.5], "600 K": [0.016, 0.16, 1.5, 5.7], "900 K": [0.012, 0.12, 1.1, 6.2]}, "third": {"300 K": [0.013, 0.13, 1.1, 1.8], "600 K": [0.0092, 0.091, 0.8, 1.8], "900 K": [0.0064, 0.063, 0.57, 1.8]}}, "fermi_level_above_the_conduction_band_bottom_eV": {"300 K": [-0.09, -0.03, 0.05, 0.25], "600 K": [-0.24, -0.12, 0.01, 0.25], "900 K": [-0.41, -0.23, -0.04, 0.24]}, "conductivity_mass_in_electron_masses": {"300 K": [1.2, 1.2, 1.2, 2.0], "600 K": [1.3, 1.3, 1.4, 2.0], "900 K": [1.5, 1.5, 1.6, 2.0]}, "seebeck_mass_in_electron_masses": {"300 K": [1.2, 1.2, 1.2, 0.91], "600 K": [1.2, 1.2, 1.2, 1.0], "900 K": [1.2, 1.2, 1.1, 1.1]}, "highest_power_factor_over_relaxation_time_1e10_W_per_m_K2_s": {"300 K": 4.6, "600 K": 10, "900 K": 15}, "doping_at_that_power_factor_per_cm3": {"300 K": 1e+20, "600 K": 2e+20, "900 K": 3e+20}, "seebeck_coefficient_at_that_power_factor_microvolt_per_K": {"300 K": -144, "600 K": -162, "900 K": -166}, "gap_of_these_bands_eV": 4.66}, "structure": {"cell": {"a": 18.38, "b": 4.127, "c": 9.874, "beta": 102.17}, "sites": [["Ba", "2a", 0, 0, 0], ["Ba", "4i", 0.1494, 0, 0.5028], ["Zr", "4i", 0.2924, 0, 0.1292], ["Zr", "4i", 0.3421, 0, 0.8159], ["Zr", "4i", 0.4624, 0, 0.2915], ["O", "2d", 0, 0.5, 0.5], ["O", "4i", 0.0379, 0, 0.7231], ["O", "4i", 0.1765, 0, 0.1629], ["O", "4i", 0.2377, 0, 0.8991], ["O", "4i", 0.2983, 0, 0.6196], ["O", "4i", 0.35, 0, 0.3198], ["O", "4i", 0.3873, 0, 0.0617], ["O", "4i", 0.4497, 0, 0.8111]], "relaxed_in": "r²SCAN", "starting_structure": "a guess, made by putting other elements into another crystal's structure, and relaxing or resizing it with learned potentials"}, "ground_state": {"method": "r²SCAN", "program": "dft", "energy_above_hull_meV_per_atom": 88, "magnetic_order": "none"}, "notes_on_the_results": {"notes": ["The bands are r²SCAN's, corrected by a fit to HSE06's own levels at 36 k-points. Near the edges the fit misses a point that is left out of it by about 4 meV, on average.", "The bands have a gap of 4.66 eV, against a gap of 3.68 eV in r²SCAN with spin–orbit coupling.", "Within 0.3 eV of their bottom, the conduction bands have minima at the zone-boundary point k = (1, 0, −0.5) (one valley). Here k is in the reciprocal axes of the conventional cell. Valleys with a barrier of under 15 meV between them count as one. Where two bands cross, the interpolation can make the crossing look like a valley.", "The sums count the calculated bands' states within 1.2 eV of the band edges, with BoltzTraP2's limit on the Fermi function's argument (fd._FD_XMAX) set to 60. For the second set, our script finds the mean squared velocity at each energy in bins of 0.005 meV, on up to eight randomly shifted k-meshes.", "BoltzTraP2 interpolated the bands from 253 k-points that symmetry leaves distinct, and misses further points near the edges by about 1 meV. The crystal's lattice planes lie up to 9.7 Å apart, so each k-point near a band edge was put on a line of 12 across the zone, at right angles to those planes. As a check, the sums were repeated with lines of half as many, and with a Fourier series that is smoother from one line to the next, each time with other random shifts. That changes the given tables of Seebeck coefficients and conductivities by 1% or less, with a coefficient's size taken as at least 86 μV/K and at most 500.", "The values without an axis are for grains of all orientations side by side. In so low a symmetry the axes are the conductivity's principal ones, which are found anew at each doping and temperature. It can conduct under 5% as well along the third as it does at best, so the coefficient there is of little use."]}, "run_times": {"this_property": ["r²SCAN+SOC single point with band energies, 4 runs (24 atoms, 24 k-points): from 16 s (bands at 6 k-points) to 43 s (bands at 36 k-points) on 16 vCPUs, summing to 1.9 min.", "Gaussian-process model of a hybrid's correction to the bands, 3 runs: 2 s each on 4 vCPUs (AMD EPYC), summing to 6 s.", "HSE06+SOC single point with band energies, 4 runs (24 atoms, 15 k-points, light settings): from 1.8 min (bands at 6 k-points) to 3.0 min (bands at 9 k-points) on 32 vCPUs (Intel Xeon), summing to 9.1 min.", "r²SCAN+SOC single point with band energies, 3 runs (24 atoms, 24 k-points, bands at 56 k-points): 1.8 to 4.4 min each on 16 vCPUs (Intel Xeon), summing to 8.6 min.", "BoltzTraP2, band interpolation and Boltzmann transport, 3 runs (24 atoms, 19 bands): from 20 s (130 irreducible k-points) to 23 s (253 irreducible k-points) on 4 vCPUs (AMD EPYC), summing to 64 s.", "BoltzTraP2, band interpolation and search for valleys (24 atoms, 19 bands, 91 irreducible k-points): 2 s on 4 vCPUs (AMD EPYC).", "Together these used 7.8 vCPU-hours."]}}